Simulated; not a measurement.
{"formula": "LiCa3OsO6", "space_group": "R-3c", "property": "sound speeds, the Debye temperature, and rough estimates of the thermal conductivity", "method": {"name": "Christoffel's equation for sound, starting from the crystal as relaxed in revPBE", "program": "dft", "run_in": "revPBE", "by_quantity": ["Debye temperature, longitudinal speed of sound, transverse speed of sound: revPBE, from the elastic constants"], "in_general": "The elastic constants, from strained cells in the ground state's own method, give the speeds and the Debye temperature. Cahill's model gives the conductivity of a glass, and Slack's formula a rough one for the crystal, with no scattering calculated and the anharmonicity guessed from Poisson's ratio. In our test on 51 measured crystals, with r²SCAN's elastic constants, Slack's was typically off by a factor of 2.6, either way. The ground state's own program gives the stresses. Our own scripts fit the elastic constants to them, and apply the published formulas."}, "structure": {"cell": {"a": 9.432, "c": 10.932}, "sites": [["Li", "6a", 0, 0, 0.25], ["Ca", "18e", 0.35, 0, 0.25], ["Os", "6b", 0, 0, 0], ["O", "36f", 0.0315, 0.1851, 0.3946]], "relaxed_in": "revPBE", "starting_structure": "a measured one from the Crystallography Open Database"}, "values": {"longitudinal_sound_speed_of_a_polycrystal_in_km/s": 5.65, "shear_sound_speed_of_a_polycrystal_in_km/s": 3.19, "Debye_mean_of_the_sound_speeds_in_km/s": 3.53, "highest_sound_speed_in_any_direction_in_km/s": 6.21, "lowest_sound_speed_in_any_direction_in_km/s": 2.8, "acoustic_impedance_of_a_polycrystal_in_MRayl": 27.6, "Debye_temperature_from_the_elastic_constants_in_K": 450, "least_lattice_thermal_conductivity_at_300_K_by_Cahill's_model_in_W/(m_K)": 1.06, "lattice_thermal_conductivity_at_300_K_by_Slack's_formula_in_W/(m_K)": 4.3}, "notes_on_the_results": {"notes": ["Sound, from the elastic constants by the DFT code's revPBE: in a polycrystal 5.65 km/s lengthwise and 3.19 in shear, from a bulk modulus of 89.8 GPa, a shear modulus of 49.8 GPa and a density of 4.89 g/cm³. Its acoustic impedance is 27.6 MRayl.", "The three waves' speeds in km/s are 5.51, 3.35 and 2.80 along a; 6.21, 3.34 and 3.34 along c. Over all directions they range from 2.80 to 6.21.", "Debye temperature: 450 K, from a mean speed of 3.53 km/s, which is over the single crystal's directions and weights the slowest waves most.", "Cahill's model gives 1.06 W/(m K) at 300 K for the conductivity that its lattice would have as a glass, which is roughly the least that it could have.", "Slack's formula gives 4.3 W/(m K) at 300 K, for 22 atoms in the primitive cell and a Grüneisen parameter of 1.58, which is only guessed from Poisson's ratio, 0.27. No scattering of phonons was calculated."]}, "run_times": {"this_calculation": ["revPBE relaxation in a fixed cell for the elastic constants, 5 runs (22 atoms, 196 k-points, spin-polarised): from 38 s to 1.7 min (both of those: 4 steps) on 16 vCPUs, summing to 5.9 min."]}}